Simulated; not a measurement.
{"formula": "FePd4Cu3", "space_group": "P4/mmm", "property": "magnetic moments under pressure", "method": {"name": "r²SCAN, from cells of slightly less and more volume with the shape and atoms relaxed, at 0 K", "program": "dft", "known_error": "In our tests of r²SCAN on three strongly magnetic metals, the net moment's fall with pressure was within 12% of the measured one in two of them, but three times too small in YFe₂, and in 29 crystals whose d ln m/d ln V was 1 or more, another meta-GGA found no magnetic order in half, and typically differed by a factor of two in the rest."}, "notes": ["The remaining notes are on the crystal's structure and ground state.", "r²SCAN can give a metal moments that are too large, or that the real one lacks, and can choose the wrong order."], "structure": {"cell": {"a": 4.18, "c": 6.118}, "sites": [["Fe", "1a", 0, 0, 0], ["Pd", "4i", 0, 0.5, 0.2499], ["Cu", "1b", 0, 0, 0.5], ["Cu", "1c", 0.5, 0.5, 0], ["Cu", "1d", 0.5, 0.5, 0.5]], "relaxed_in": "r²SCAN", "starting_structure": "a calculated one from the Alexandria database"}, "values": {"log_moment_slope_with_log_volume": 0.2, "hydrostatic_bulk_modulus_GPa": 175}, "ground_state": {"method": "r²SCAN", "program": "dft", "energy_above_hull_meV_per_atom": 0, "magnetic_order": "ferromagnetic"}, "notes_on_the_results": {"notes": ["With 2% less and more volume (steps of 0.02 in ln V), and the shape and atoms relaxed, in the same magnetic order, the pressure changes by +3.69 and −3.32 GPa, which is a bulk modulus of 175 GPa. Each 1% of volume changes a by 0.32% and c by 0.37%.", "The integral of the spin density's size, which is 0.57 μB per atom, changes by −0.40% when squeezed and by +0.39% when stretched, so d ln m/d ln V is 0.20. The net moment changes by −0.016 and +0.016 μB per formula unit."]}, "run_times": {"this_property": ["r²SCAN relaxation in a fixed cell, 5 runs (8 atoms, 810 k-points, spin-polarised): from 11 s (1 step) to 15 s (3 steps) on 16 vCPUs (AMD EPYC), summing to 67 s."]}}